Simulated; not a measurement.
{"formula": "CaMgIn4S8", "space_group": "R3m", "property": "spontaneous polarisation and its reversal", "method": {"name": "r²SCAN, by the Berry phase along a path from a relaxed non-polar structure, at 0 K", "program": "The DFT code, with our own scripts for that structure, the path, the branch and the barrier", "known_error": "The error of these figures isn't known, since our tests against measurement counted no such run."}, "notes": ["Of two far references that were found, DFT was given only the one that a learned potential, PET-OMat, chose after relaxing each itself. No value here is the potential's.", "References were sought only in the crystal's primitive cell. An antipolar order that needs a larger cell wasn't tried, and could lie far lower, even below the crystal.", "The search can miss a real ferroelectric, as in our tests it did NaNO₂, which reverses by turning its groups."], "caution": "Some of these results are doubtful; see the notes after them.", "structure": {"cell": {"a": 7.781, "c": 18.93}, "sites": [["Ca", "3a", 0, 0, 0], ["Mg", "3a", 0, 0, 0.3747], ["In", "3a", 0, 0, 0.7592], ["In", "9b", 0.1617, 0.8383, 0.2141], ["S", "3a", 0, 0, 0.1391], ["S", "3a", 0, 0, 0.623], ["S", "9b", 0.1537, 0.8463, 0.4651], ["S", "9b", 0.1844, 0.8156, 0.9586]], "relaxed_in": "r²SCAN", "starting_structure": "a calculated one from the Alexandria database"}, "values": {"spontaneous_polarisation_μC_per_cm2": null, "switching_barrier_upper_bound_meV_per_atom": null, "polar_well_depth_upper_bound_meV_per_atom": null, "ideal_switching_field_upper_bound_MV_per_cm": null}, "ground_state": {"method": "r²SCAN", "program": "dft", "energy_above_hull_meV_per_atom": 55, "magnetic_order": "none"}, "notes_on_the_results": {"notes": ["This run failed a check, so its figures are only in these notes, as calculated, and aren't given as values. The route that was found is so long and so high that it says little of the crystal's own polarisation.", "The polarisation came out as 40.1 μC/cm², along −c. The polarisation is the change from the reference, a non-polar structure halfway to the reversed crystal, on the one branch that the Berry phase follows over 10 points of a path from there to the crystal, which are interpolated and not relaxed. It is the charge that this route carries, and one that moves other atoms, or turns whole molecules, can give another size or the opposite sign.", "Relaxed with its symmetry held, the reference has space group P-1, and came out 22.2 meV per atom below the crystal.", "With its own axes and origin, it has a = 7.113 Å, b = 7.461 Å, c = 7.635 Å, alpha = 62.14°, beta = 80.13° and gamma = 62.29°, with Ca at 1a (0, 0, 0), Mg at 1g (0, 0.5, 0.5), In at 2i (0.4352, 0.277, 0.0253), In at 2i (0.4526, 0.7687, 0.5095), S at 2i (0.2479, 0.2066, 0.3484), S at 2i (0.2635, 0.67, 0.3412), S at 2i (0.2641, 0.7076, 0.8386) and S at 2i (0.2883, 0.1893, 0.8146).", "From the reference to the crystal, the crystal's sites move along the polarisation by Ca +0.87, Mg +0.09, In1 +1.86, In2 +0.11, S1 −0.10, S2 +0.13, S3 +0.06 and S4 −0.07 Å, measured from the mean of the S atoms. The largest shift in any direction is 1.95 Å, of Mg.", "Barrier to reversal: at most 161 meV per atom, which is the rise out of the reference, since that lies lower. The crystal needs only 139 meV per atom, or less, to fall into it, over a hump at 41% of the way. The points between the two are interpolated and not relaxed, and another route could be easier.", "Ideal switching field: at most 82.7 MV/cm, from the path's steepest slope of the energy against the polarisation, with the whole crystal turning over at once. Real crystals switch at far lower fields, by moving the walls between domains, if they don't break down first.", "The path has a gap at every point that was calculated, and the reference's is 2.33 eV.", "The search found only far references, which take a large shear, or a shift of over 1.2 Å for some atom or 0.56 Å as a root mean square. A real crystal may well not switch by so long a route.", "The reference lies below the crystal, so the crystal is at best metastable.", "The remaining notes are on the crystal's structure and ground state.", "At its size, the gap in r²SCAN is typically 20 to 40% too narrow, by our tests, and can be under half the real one."]}, "run_times": {"this_property": ["The learned potential PET-OMat, screening of polarisation-switching paths (14 atoms, 2 paths): 15 s on 4 vCPUs (AMD EPYC).", "r²SCAN relaxation, 2 runs (14 atoms): 7 s (36 k-points, 2 steps) and 39 s (3×3×3 k-mesh, 10 steps) on 16 vCPUs (Intel Xeon).", "r²SCAN single point (14 atoms, 150 k-points): 7 s on 16 vCPUs (AMD EPYC).", "r²SCAN single point with band energies, 3 runs (14 atoms, 36 k-points): from 6 s (bands at 55 k-points) to 12 s (bands at 125 k-points) on 16 vCPUs, summing to 27 s.", "r²SCAN single point with Berry-phase polarisation, 9 runs (14 atoms, 5×5×5 k-mesh): 6 to 24 s each on 16 vCPUs, summing to 1.8 min.", "r²SCAN single point with Berry-phase polarisation (14 atoms, 5×5×5 k-mesh): 8 s on 4 vCPUs (AMD EPYC).", "Together these used 51 vCPU-minutes."]}}